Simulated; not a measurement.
{"formula": "Sr3Ga2O6", "space_group": "I4/mmm", "property": "point defect", "of": {"defect": "Li on Sr's site", "site": ["Sr", "4e", 0, 0, 0.1816]}, "method": {"name": "DD-RSH-CAM supercell at one k-point, with the atoms held where r²SCAN left them after a search in PBEsol, and corrected for its size", "program": "VASP 6.6.1, with our DFT code for the band gap and the permittivities, and pydefect 0.10.1 for the correction", "known_error": "Four deep acceptors' levels were 0.4 to 1.2 eV deeper than measured."}, "notes": ["Charges from +1 to −1 were calculated, in a supercell of 99 atoms whose images lie 11.6 Å apart. There, at one mean-value k-point, away from Γ, VASP relaxed eleven defect structures with PBEsol, and then, with r²SCAN, the best at each charge that the defect held. A relaxation stops, often at its first step in the second functional, once it is predicted to gain under 4 meV more in the first or 8 meV in the second, and that gain is counted. One that runs out of steps may have up to 50 meV left. The size correction (after Kumagai and Oba) uses a static permittivity of 11.2 to 17.3 by axis. Of two sites it is on the one that is lowest at a charge of −1, by 0.29 eV in PBEsol. Its other charges were started only there, and on another site its levels may differ.", "This Li has no valence electron left to give once the defect's charge is −1, so at +1 the further holes are on the host's atoms. Only the nearest neighbours are listed, so longer bonds may be left out.", "The remaining notes are on the crystal's structure and ground state.", "The gap in r²SCAN is typically 20 to 30% too narrow, by our tests."], "caution": "Some of these results are doubtful; see the notes after them.", "structure": {"cell": {"a": 3.851, "c": 20.169}, "sites": [["Sr", "2a", 0, 0, 0], ["Sr", "4e", 0, 0, 0.1816], ["Ga", "4e", 0, 0, 0.3962], ["O", "4e", 0, 0, 0.3037], ["O", "8g", 0, 0.5, 0.0845]], "relaxed_in": "r²SCAN", "starting_structure": "a calculated one from the Open Quantum Materials Database"}, "values": {"host_band_gap_eV": 4.33, "stable_charges": [1, 0, -1], "further_charges_may_be_stable": true, "transition_levels": [{"charges": "+1/0", "above_valence_band_eV": 0.81, "below_conduction_band_eV": 3.53}, {"charges": "0/-1", "above_valence_band_eV": 1.39, "below_conduction_band_eV": 2.95}]}, "ground_state": {"method": "r²SCAN", "program": "our DFT code", "energy_above_hull_meV_per_atom": 16, "magnetic_order": "none"}, "notes_on_the_results": {"notes": ["VASP then ran DD-RSH-CAM on three of the defect's structures and on the perfect cell, with the atoms held. Those are the states that were stable in r²SCAN or might become so, and the hybrid hasn't tested any other charge. The valence-band top is the perfect cell's highest level, moved by r²SCAN's step from its k-point to the true top, and the gap of 4.3 eV is DD-RSH-CAM's by our DFT code. DD-RSH-CAM's share of exact exchange falls from 100% at short range to 26% at long range, which is the inverse of the crystal's electronic permittivity, and is half way between at 0.3 Å.", "As the Fermi level rises through the gap, the defect's charge goes from +1 to 0, then −1. (+1/0) lies 0.81 eV above the valence-band top and 3.53 eV below the conduction-band bottom. (0/−1) lies 1.39 eV above the valence-band top and 2.95 eV below the conduction-band bottom.", "Counting from the valence-band top, the study from r²SCAN's energies, in HSE06's gap of 2.8 eV, has (0/−1) at 0.67 eV. That puts (0/−1) 2.18 eV below HSE06's conduction-band bottom. That study's energy at a charge of 0 isn't plain r²SCAN's, whose self-interaction tends to spread a carrier. The trapped hole's energy is taken from its orbital, as calculated in the same structure without that carrier.", "At a charge of −1, it has 3 O at 1.93 to 2.18 Å, where Sr had 9 O at 2.46 to 2.75 Å (of which 6 O are now 2.98 to 3.73 Å away), and lies 0.9 Å off the site. At a charge of 0, with one unpaired electron and 72% of the atoms' spin on one O, it has 3 O at 1.93 to 2.16 Å, where Sr had 9 O at 2.46 to 2.75 Å (of which 6 O are now 3.03 to 3.69 Å away), and lies 0.9 Å off the site. At a charge of +1, it has 4 O at 2.07 to 2.12 Å, where Sr had 9 O at 2.46 to 2.75 Å (of which 5 O are now 3.18 to 3.76 Å away), and lies 1.0 Å off the site, and one O atom has moved 0.9 Å towards the defect's site, and two O have formed a bond of 1.57 Å.", "At a charge of +1, DD-RSH-CAM leaves a force of 1.3 eV/Å, net of any in the perfect cell, on an atom, so that state might gain up to some tenths of an eV by relaxing. With self-interaction taken out, the study in r²SCAN traps a hole 0.67 eV from the valence-band top, at a charge of 0. Methods can differ by half an eV or more on such a carrier, even on one structure.", "No starting structure put a second hole into the first one's distortion, so a state with two may lie lower than any here, which would deepen its level or add one.", "In the study in r²SCAN, the last hole at a charge of +1 is bound hardly more deeply, if at all, than one that traps itself in the perfect crystal, which gains perhaps 0.24 eV with its self-interaction avoided. So it may belong or pass to the host, and that charge may not be stable. In our tests on nine oxides of Zn, Cd or main-group metals, DD-RSH-CAM's gap was always wider than the measured one, by 0.7 eV on average. So this gap may be too wide, and levels may lie nearer one edge or both than is given."]}, "run_times": {"this_property": ["Our DFT code, r²SCAN DFPT permittivity and Born charges with their ground state (11 atoms, 100 k-points, further k-points of its own for the field's response): 11 s on 16 vCPUs (AMD EPYC).", "Our DFT code, RPA@r²SCAN dielectric matrix at one q-point with its ground state (11 atoms, 9 k-points, 1,342 empty bands, 150 eV screening cutoff): 22 s on 16 vCPUs (AMD EPYC).", "Our DFT code, DD-RSH-CAM single point (11 atoms, 72 k-points): 24 s on 16 vCPUs (AMD EPYC).", "Our DFT code, DD-RSH-CAM's screened stand-in single point with band energies (11 atoms, 72 k-points, bands at 1 k-point): 26 s on 16 vCPUs (AMD EPYC).", "Our DFT code, r²SCAN single point (11 atoms, 72 k-points): 7 s on 4 vCPUs (AMD EPYC).", "Our DFT code, HSE06 single point with band energies (11 atoms, 72 k-points, bands at 1 k-point): 27 s on 16 vCPUs (AMD EPYC).", "Our DFT code, r²SCAN single point with band energies (11 atoms, 144 k-points, bands at 4 k-points): 6 s on 4 vCPUs (AMD EPYC).", "Our DFT code, r²SCAN DFPT Γ-point phonons, permittivity and Born charges with their ground state (11 atoms, 100 k-points, further k-points of its own for the field's response): 22 s on 16 vCPUs (AMD EPYC).", "pydefect, finite-size charge corrections, 25 runs: 2 to 4 s each on 4 vCPUs, summing to 62 s.", "Its runs, timed or not, include those on the perfect crystal, and the semilocal search for the defect's structures."]}}